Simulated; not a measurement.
{"formula": "PaTiI6", "space_group": "P-31m", "property": "phonon spectrum", "method": {"name": "harmonic phonons by finite displacements in r²SCAN+U+rVV10", "program": "The DFT code for the forces and phonopy 4.13 for the interpolation, with our own scripts for the force constants and sums", "known_error": "In our tests of r²SCAN on magnetic insulators, mostly with a U, the highest optical frequency at Γ, without any longitudinal shift, was typically 1% from the measured one and at worst 35% (17 crystals), and the entropy, which lacks the spins' part, up to 22% too low (4)."}, "notes": ["The force constants are from frozen waves at 8 distinct wavevectors, on a superlattice that is at least 14 Å across.", "Its magnetic state has less symmetry than its space group, as has any distortion that comes with it, which can split modes, and where it makes two kinds of one named point, the softer is listed.", "The LO–TO splitting is from Born charges and ε∞ found by perturbation theory with PBEsol+U, on the crystal as relaxed in PBEsol+U, with a U of 4 eV on Pa and 4 eV on Ti, so the longitudinal modes and the highest frequency are less sure than the rest.", "The optical frequencies at Γ are without the shift of the longitudinal modes.", "The sums over the modes are given whether or not the crystal survives to each temperature, and leave out anharmonicity, thermal expansion and the spins' part.", "An instability between the calculated wavevectors could be missed, as could a weak one to a uniform strain.", "The Debye temperature is that of a Debye spectrum with the same mean frequency, and can lie far from the usual one, which rests on the sound waves.", "The dispersion's lines are in the reciprocal axes of the conventional cell, and run from Γ up to the wave that doubles the primitive cell. A point with * is interpolated, which is least sure for the lowest branches, and can make a real mode imaginary. At ζ = 0 the longitudinal modes have their shift for that direction. The moments make some equivalent directions unlike. Each line is only one of those, and its indices don't say which.", "The vibrations are calculated without spin–orbit coupling, which can shift them with such heavy atoms.", "The remaining notes are on the crystal's structure and ground state.", "Few compounds of Pa have been made, so a missing competing phase is likelier than usual.", "A partly filled 5f shell has several states in r²SCAN, and a calculation can end in one that is up to 0.1 eV per atom above the lowest, with another gap and another ranking of the magnetic orders.", "r²SCAN puts the filled 5f levels of protactinium too high and the empty ones too low, so the real gap may be much wider than r²SCAN's, as it was by 1.5 to 2 eV in our tests of three dioxides.", "With spin–orbit coupling a gap in r²SCAN+U+rVV10 is usually too narrow, so it needn't be nearer the real one than the gap without.", "r²SCAN+U+rVV10 can choose the wrong magnetic order, or give one to a crystal that really has none."], "caution": "The crystal's structure or ground state is in some doubt; see the notes after the results.", "structure": {"cell": {"a": 7.318, "c": 7.136}, "sites": [["Pa", "1a", 0, 0, 0], ["Ti", "1b", 0, 0, 0.5], ["I", "6k", 0.3265, 0, 0.2619]], "relaxed_in": "r²SCAN+U+rVV10 (U = 1.4 eV on Ti)", "starting_structure": "a calculated one from the Alexandria database"}, "values": {"has_imaginary_modes": false, "highest_frequency_cm-1": 206, "optical_frequencies_at_gamma_cm-1": [40, 46, 46, 49, 51, 52, 65, 67, 72, 74, 82, 94, 120, 123, 133, 134, 139, 144, 191, 195, 201], "highest_longitudinal_frequency_at_gamma_cm-1": 204, "frequencies_at_zone_boundary_cm-1": {"M": [15, 24, 25, 34, 42, 49, 50, 55, 59, 62, 66, 69, 73, 81, 92, 118, 123, 134, 138, 138, 143, 193, 197, 206], "A": [23, 24, 24, 25, 44, 49, 56, 57, 59, 63, 68, 69, 75, 77, 101, 109, 110, 130, 143, 150, 175, 186, 191, 197], "L": [28, 29, 33, 34, 37, 40, 54, 56, 62, 62, 63, 70, 76, 79, 100, 110, 113, 131, 143, 152, 162, 188, 192, 193]}, "dispersion_cm-1": {"(ζ, 0, 0)": {"ζ = 0": [0, 0, 0, 40, 46, 47, 49, 51, 52, 65, 67, 72, 74, 82, 94, 120, 123, 133, 138, 139, 144, 191, 201, 204], "ζ = 1/8*": [6, 8, 13, 38, 46, 47, 48, 50, 55, 65, 66, 71, 74, 82, 93, 119, 123, 133, 138, 139, 144, 191, 200, 204], "ζ = 1/4*": [10, 15, 24, 34, 45, 48, 48, 52, 57, 65, 66, 70, 74, 82, 93, 119, 123, 133, 138, 139, 143, 192, 199, 205], "ζ = 3/8*": [14, 21, 29, 31, 43, 48, 50, 54, 58, 63, 66, 69, 73, 81, 93, 118, 123, 134, 138, 138, 143, 193, 198, 205], "ζ = 1/2": [15, 24, 25, 34, 42, 49, 50, 55, 59, 62, 66, 69, 73, 81, 92, 118, 123, 134, 138, 138, 143, 193, 197, 206]}, "(ζ, ζ, 0)": {"ζ = 0": [0, 0, 0, 40, 46, 47, 49, 51, 52, 65, 67, 72, 74, 82, 94, 120, 123, 133, 138, 139, 144, 192, 201, 203], "ζ = 1/6*": [12, 18, 26, 32, 44, 48, 49, 53, 57, 64, 66, 70, 73, 82, 93, 119, 123, 134, 138, 138, 144, 194, 198, 204], "ζ = 1/4*": [16, 23, 28, 32, 42, 49, 50, 56, 57, 63, 66, 69, 73, 81, 92, 118, 122, 135, 137, 138, 143, 195, 197, 204], "ζ = 1/3*": [17, 23, 31, 31, 41, 50, 50, 56, 57, 64, 65, 70, 72, 81, 92, 118, 122, 135, 137, 138, 143, 196, 198, 203], "ζ = 1/2": [15, 24, 26, 34, 43, 49, 50, 56, 57, 61, 67, 70, 72, 81, 92, 118, 122, 135, 137, 138, 143, 196, 197, 203]}, "(0, 0, ζ)": {"ζ = 0": [0, 0, 0, 40, 45, 46, 49, 51, 52, 65, 67, 72, 74, 86, 94, 120, 123, 133, 134, 139, 171, 191, 195, 201], "ζ = 1/8*": [5, 6, 17, 41, 42, 43, 52, 52, 53, 65, 67, 72, 75, 84, 95, 118, 120, 136, 137, 138, 172, 190, 195, 200], "ζ = 1/4*": [10, 12, 33, 37, 37, 42, 51, 54, 56, 66, 68, 74, 75, 79, 97, 114, 115, 135, 139, 143, 173, 189, 193, 199], "ζ = 3/8*": [17, 18, 30, 31, 43, 47, 50, 56, 57, 67, 69, 71, 75, 76, 100, 111, 111, 132, 142, 148, 174, 187, 192, 198], "ζ = 1/2": [23, 24, 24, 25, 44, 49, 56, 57, 59, 63, 68, 69, 75, 77, 101, 109, 110, 130, 143, 150, 175, 186, 191, 197]}}, "density_of_states": {"bin_width_cm-1": 20, "percent_of_modes": [3, 16, 18, 21, 5, 8, 9, 7, 2, 11, 1]}, "mean_frequency_cm-1": 91, "mean_frequency_by_element_cm-1": {"Pa": 96, "Ti": 169, "I": 78}, "debye_temperature_of_the_mean_frequency_K": 175, "widest_gap_cm-1": 11, "branch_groups": [{"branches": 14, "range_cm-1": [0, 86], "kinetic_energy_percent": {"I": 87, "Pa": 11}}, {"branches": 1, "range_cm-1": [92, 101], "kinetic_energy_percent": {"I": 92}}, {"branches": 2, "range_cm-1": [109, 123], "kinetic_energy_percent": {"I": 93}}, {"branches": 4, "range_cm-1": [130, 175], "kinetic_energy_percent": {"I": 61, "Pa": 31}}, {"branches": 3, "range_cm-1": [186, 206], "kinetic_energy_percent": {"Ti": 74, "I": 21}}], "zero_point_energy_meV_per_atom": 17.0, "vibrational_free_energy_meV_per_atom": {"50 K": 14, "100 K": 4, "200 K": -31, "298 K": -78, "600 K": -266, "1000 K": -577}, "vibrational_entropy_J_per_K_mol_atoms": {"50 K": 12.7, "100 K": 25.3, "200 K": 41.0, "298 K": 50.7, "600 K": 67.9, "1000 K": 80.6}, "isochoric_heat_capacity_J_per_K_mol_atoms": {"50 K": 15.1, "100 K": 21.0, "200 K": 23.8, "298 K": 24.4, "600 K": 24.8, "1000 K": 24.9}, "isochoric_specific_heat_at_298_K_J_per_g_K": 0.188, "mean_on_site_force_constant_N_per_m": {"Pa": 169, "Ti": 87, "I": 59}, "rms_displacement_along_one_axis_at_298_K_Å": {"Pa": 0.143, "Ti": 0.147, "I": 0.17}, "rms_displacement_along_one_axis_at_0_K_Å": {"Pa": 0.037, "Ti": 0.053, "I": 0.049}, "rms_displacement_by_axis_at_298_K_Å": {"Pa": {"c": 0.124, "perpendicular to c": 0.152}, "Ti": {"c": 0.134, "perpendicular to c": 0.153}, "I": {"c": 0.162, "perpendicular to c": 0.174}}}, "ground_state": {"method": "r²SCAN+U+rVV10", "program": "dft", "energy_above_hull_meV_per_atom": 0, "magnetic_order": "antiferromagnetic"}, "notes_on_the_results": {"notes": ["The zone's boundary is listed only where a wave doubles the cell. The softest mode there has 72% of its kinetic energy on I and 23% on Pa, and moves the atoms mostly along c.", "The forces are those of its calculated antiferromagnetic order at 0 K.", "The remaining notes are on the crystal's structure and ground state.", "The crystal's relaxation began in space group C2/m with 8 atoms in the primitive cell, and ended within 0.03 Å of the higher symmetry of space group P-31m.", "The ground state's moments on protactinium are the spins alone, without the orbital moments that spin–orbit coupling brings. The real moments on protactinium, and their order, may be quite different, or they may vanish."]}, "run_times": {"this_property": ["r²SCAN+U+rVV10 single point, 124 runs (spin-polarised): from 5.0 min (16 atoms, 96 k-points) to 1.7 h (32 atoms, 48 k-points) on 16 vCPUs, summing to 63 h.", "PBEsol+U single point, 4 runs (16 atoms, spin-polarised): from 18 s (8 k-points, light settings) to 98 s (16 k-points) on 4 vCPUs, summing to 3.5 min.", "PBEsol+U single point (16 atoms, 16 k-points, spin-polarised): 4.5 min on 16 vCPUs (Intel Xeon).", "PBEsol+U search for the lowest filling of the orbitals, 2 runs (16 atoms, 4 k-points, spin-polarised, light settings): 29 s to 3.2 min each on 4 vCPUs (Intel Xeon).", "PBEsol+U relaxation, 2 runs (16 atoms, spin-polarised): 3.8 min (60 k-points, 2 steps) and 3.9 min (16 k-points, 10 steps) on 16 vCPUs (Intel Xeon).", "PBEsol+U single point with band energies, 3 runs (16 atoms, 60 k-points, spin-polarised): from 71 s (bands at 30 k-points) to 95 s (bands at 45 k-points) on 16 vCPUs (Intel Xeon), summing to 4.3 min.", "PBEsol+U DFPT permittivity and Born charges with their ground state (16 atoms, 24 k-points, 6×6×6 k-mesh for the field's response in a reduced basis, spin-polarised): 5.7 min on 32 vCPUs (AMD EPYC).", "phonopy, phonon spectrum and thermal properties from given force constants (8 atoms): 2 s on 4 vCPUs (AMD EPYC).", "phonopy, phonon density of states from given force constants (8 atoms): 2 s on 4 vCPUs (AMD EPYC).", "phonopy, phonon dispersion from given force constants (8 atoms): 2 s on 4 vCPUs (AMD EPYC).", "Together these used 1011 vCPU-hours."]}}